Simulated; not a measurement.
{"formula": "PdPS", "space_group": "Pbcn", "property": "dielectric response", "method": {"name": "r²SCAN perturbation theory for the field, and r²SCAN+rVV10 finite displacements for the vibrations, at 0 K", "program": "dft", "known_error": "In our tests against measurements, in r²SCAN, electronic permittivities over 5, in transition metals' compounds, were typically 16% too high (12 crystals), and static ones under 20 in those compounds were 13% off (10, mostly measured at room temperature)."}, "notes": ["In our tests on crystals that have gaps under 1.5 eV and no Pb or Bi, the electronic permittivity was up to 40% off.", "The indices and the reflectance, at normal incidence, hold well below the gap and above the vibrations, and the polarisability is by Clausius and Mossotti's relation. A single permittivity is a mean over directions, and the single index and the reflectance follow from the mean electronic permittivity. The principal indices are listed lowest first, and the birefringence is their spread.", "Tensors have x along a and y in the plane of a and b, and a Born tensor is that of the atom at its site's listed position, with a row for each direction of the field.", "The listed frequencies are harmonic, at Γ and transverse, with each degenerate set given once. Stability away from Γ wasn't calculated."], "caution": "Some of these results are doubtful; see the notes after them.", "structure": {"cell": {"a": 13.397, "b": 5.686, "c": 5.705}, "sites": [["Pd", "8d", 0.1128, 0.2468, 0.1588], ["P", "8d", 0.0815, 0.1305, 0.7811], ["S", "8d", 0.1525, 0.364, 0.5455]], "relaxed_in": "r²SCAN+rVV10", "starting_structure": "a calculated one from the Materials Project"}, "values": {"static_permittivity": 13.4, "electronic_permittivity": 12.1, "ionic_permittivity": 1.31, "refractive_index": 3.48, "principal_refractive_indices": [2.807, 3.767, 3.781], "birefringence": 0.973, "reflectance_below_the_gap": 0.307, "electronic_polarisability_Å3_per_formula_unit": 10.2, "static_permittivity_tensor": [[8.44, 0, 0], [0, 15.9, 0], [0, 0, 15.9]], "electronic_permittivity_tensor": [[7.88, 0, 0], [0, 14.2, 0], [0, 0, 14.3]], "born_charges_e": [{"site": "Pd", "mean": -0.73, "tensor": [[0.11, -0.13, -0.01], [0.16, -1.08, -0.2], [-0.16, 0.19, -1.24]]}, {"site": "P", "mean": 1.65, "tensor": [[0.56, 0.46, -0.18], [0.68, 2.15, -0.97], [-0.25, -0.56, 2.22]]}, {"site": "S", "mean": -0.91, "tensor": [[-0.67, -0.21, 0.09], [-0.18, -1.07, -0.33], [0.36, -0.53, -0.99]]}], "infrared_active_frequencies_cm-1": [18, 49, 106, 155, 165, 174, 209, 211, 212, 228, 236, 295, 319, 322, 338, 341, 345, 391, 391, 425, 451, 452, 469, 482], "permittivity_that_each_adds": [0.07, 0.0, 0.07, 0.03, 0.04, 0.02, 0.0, 0.08, 0.07, 0.01, 0.06, 0.14, 0.15, 0.0, 0.01, 0.0, 0.01, 0.0, 0.14, 0.11, 0.03, 0.13, 0.0, 0.15], "other_optical_frequencies_cm-1": [24, 54, 57, 69, 70, 104, 105, 106, 107, 109, 164, 166, 169, 171, 173, 183, 184, 212, 214, 221, 223, 228, 279, 286, 293, 296, 297, 338, 342, 346, 348, 349, 382, 383, 426, 437, 438, 443, 443, 464, 478, 479, 481, 482, 483], "highest_polar_longitudinal_frequency_cm-1": 491}, "ground_state": {"method": "r²SCAN+rVV10", "program": "dft", "energy_above_hull_meV_per_atom": 0, "magnetic_order": "none"}, "notes_on_the_results": {"notes": ["Light that passes straight through the layers has indices of 3.767 and 3.781, which differ by 0.014. The least direct gap is only 1.21 eV in r²SCAN+rVV10, whose gaps are usually too narrow, so the electronic permittivity and the figures that grow with it may be too large. In our tests r²SCAN's ε∞ was 7% above measurement in GaAs, but 29% in Cu₂O, whose band edge has d states.", "For a field straight across the layers the static permittivity is 8.44. Of the 1.31 that the ions add to the mean permittivity, 0.15 comes from the vibration at 482 cm⁻¹ (kinetic energy 66% P and 34% S), 0.15 from that at 319 cm⁻¹ (55% P, 24% S and 21% Pd) and 0.14 from that at 295 cm⁻¹ (51% S, 28% P and 21% Pd). The polar vibrations' mean frequency, weighted by what each adds and taken over inverse squares, is 245 cm⁻¹. That leaves out those under 49 cm⁻¹, which together add only 0.07.", "The lowest optical vibration's kinetic energy is 64% Pd, 18% S and 18% P, and the highest one's 69% P and 31% S.", "The lowest frequency is too near zero to tell whether the crystal would distort, since for such a vibration a real one under 20 cm⁻¹ can't be told from an imaginary one.", "The structure's symmetry forbids piezoelectricity.", "The remaining notes are on the crystal's structure and ground state.", "Learned potentials relaxed some other structures of this formula and put them higher, and DFT didn't calculate them, so one may still be lower.", "At its size, the gap in r²SCAN+rVV10 is typically 20 to 40% too narrow, by our tests, and can be under half the real one."]}, "run_times": {"this_property": ["r²SCAN+rVV10 finite-difference Γ-point phonons with their ground state (24 atoms, 60 k-points): 8.4 min on 16 vCPUs (Intel Xeon).", "r²SCAN DFPT permittivity and Born charges with their ground state (24 atoms, 60 k-points, further k-points of its own for the field's response): 7.1 min on 4 vCPUs (Intel Xeon Platinum 8375C).", "Together these used 2.7 vCPU-hours."]}}